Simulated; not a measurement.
{"material": "amorphous Si₆₀Al₄₀ oxynitride with 45% N", "family": "silicate glasses and oxynitrides", "design": {"base": "Si", "second": "Al", "second_percent": 40, "third": null, "third_percent": 0, "fourth": null, "fourth_percent": 0, "nitrogen": 45}, "nominal_atomic_percent": {"Al": 16.2, "N": 26.78, "O": 32.73, "Si": 24.3}, "method": "One cell of this glass, which learned potentials quenched from the melt and DFT then relaxed. One cell's values scatter about the glass's. Springs kept the hot anions from pairing. So fast a quench leaves more disorder than a real glass has, and the composition may really crystallise or unmix. VASP then calculated the cells in r²SCAN+rVV10 at one k-point, without spin. A cell counts as relaxed if no force is over 0.15 eV/Å. A learned potential proposes how the ions follow a strain or a field, and directions in which it slides are pinned. That can leave one cell's modulus a fifth too high. The moduli are Voigt's averages, an upper bound. Neighbours are counted within 1.32 times the cation's usual distance to its three nearest anions, and their means are over the cations. The mean bond length averages each kind of bond's median. The formation energy is from the elements' crystals and molecules, whose runs had their own cutoff and k-meshes, with no correction. The electrons' responses are plain r²SCAN's. The spectrum is of independent electrons on a finer mesh, with the empty bands raised by HSE06's shift. Tauc's line is fitted where α is 30,000 to 200,000 per cm, and no gap is given where it ends well below the cells' lowest transitions. The index is at 633 nm, from ε∞ in a finite field, with that spectrum's dispersion.", "check_against_measurements": {"summary": "Against measurements on dense films and bulk glasses of oxides and oxynitrides, this method's mean error, and its root-mean-square error in a change, were: density 1% low and 5% (45 cases); Young's modulus 18% low and 21% (29 cases); index 1% high and 3% (34 cases); dielectric constant κ 3% low and 37% (76 cases); Tauc gap 13% low and 23% (31 cases, and 1 with no value). Over amorphous materials of all sorts, they were 1% high and 2% for 50 bond lengths, and 1% high and 13% for 53 coordination numbers. No formation energy or thermal conductivity was compared.", "properties": {"density": {"bar": "met", "least_change_taken_as_resolved": "12%"}, "Young's modulus": {"bar": "missed, with an error in a change of 21% (23% among films), against a bar of 11% and 64% for predicting no change", "least_change_taken_as_resolved": "26%"}, "refractive index": {"bar": "missed, with an error in a change of 4.1% among films, against a bar of 3.5% and 19% for predicting no change", "least_change_taken_as_resolved": "7%"}, "dielectric constant κ": {"bar": "missed, with an error in a change of 37% (45% among films), against a bar of 15% and 90% for predicting no change", "least_change_taken_as_resolved": "45%"}, "Tauc gap": {"bar": "missed, with an error in a change of 23%, against a bar of 9% and 39% for predicting no change", "least_change_taken_as_resolved": "26%"}, "mean bond length": {"bar": "missed, with an error in a change of 2.7% among films, against a bar of 2% and 22% for predicting no change", "least_change_taken_as_resolved": "4%"}, "mean coordination number": {"bar": "missed, with an error in a change of 13% (15% among films), against a bar of 10% and 69% for predicting no change", "least_change_taken_as_resolved": "17%"}}}, "atoms_in_the_cell": {"Al": 16, "N": 28, "O": 32, "Si": 25}, "density_g_per_cm3": 2.934, "youngs_modulus_gpa": 176.31, "mean_coordination": 4.049, "mean_bond_length_angstrom": 1.748, "formation_energy_ev_per_atom": -2.114, "bulk_modulus_gpa": 124.95, "shear_modulus_gpa": 69.697, "failures": [], "structure_from_the_learned_potential": {"cubic_cell_side_angstrom": 10.507, "positions_angstrom": {"Al": [[3.707, 7.658, 4.188], [4.546, 6.143, 1.479], [8.018, 1.477, 1.157], [3.572, 2.183, 6.388], [4.825, 4.924, 5.555], [4.966, 1.645, 1.435], [7.188, 3.81, 0.261], [8.84, 6.935, 4.779], [6.287, 3.915, 2.89], [9.105, 2.545, 8.786], [5.724, 5.514, 9.014], [0.287, 3.097, 3.91], [4.941, 10.094, 10.271], [7.624, 6.591, 1.565], [1.561, 2.765, 9.329], [10.085, 9.348, 7.031]], "N": [[4.221, 7.629, 2.465], [6.534, 2.548, 1.664], [8.032, 5.46, 0.142], [6.094, 8.093, 6.489], [10.082, 6.71, 9.218], [0.27, 1.987, 8.346], [6.869, 8.353, 1.924], [10.179, 4.241, 2.513], [3.682, 7.988, 7.907], [7.506, 0.029, 0.157], [5.214, 9.243, 4.22], [3.352, 9.076, 10.353], [7.756, 1.321, 8.21], [1.524, 10.367, 1.86], [5.945, 9.605, 8.816], [5.78, 3.823, 9.61], [2.343, 8.415, 5.171], [7.274, 6.302, 8.256], [9.266, 4.315, 8.122], [9.096, 5.277, 5.532], [5.085, 1.998, 7.444], [8.856, 2.787, 0.192], [3.352, 2.251, 2.073], [0.787, 4.245, 10.27], [1.978, 3.869, 4.034], [8.917, 9.221, 8.489], [6.482, 0.271, 5.8], [6.534, 5.613, 5.322]], "O": [[6.173, 5.489, 1.988], [4.702, 6.612, 10.149], [7.949, 8.434, 4.638], [3.471, 3.935, 6.186], [9.014, 0.043, 2.123], [8.88, 6.575, 2.939], [2.184, 0.996, 10.321], [10.047, 0.362, 6.22], [0.527, 6.495, 1.241], [2.189, 6.574, 9.729], [10.375, 3.002, 5.806], [7.259, 3.063, 6.228], [4.757, 3.932, 3.826], [4.822, 1.37, 10.168], [0.078, 9.12, 3.63], [0.624, 9.111, 10.111], [1.133, 5.151, 6.466], [3.459, 6.016, 4.983], [7.703, 3.71, 3.81], [1.281, 9.227, 7.512], [5.045, 5.655, 7.318], [0.634, 2.229, 1.319], [10.149, 7.921, 5.801], [4.115, 1.447, 4.827], [5.053, 10.316, 1.633], [2.007, 1.495, 6.403], [3.198, 3.072, 8.888], [3.39, 4.927, 1.849], [0.163, 1.371, 3.665], [4.05, 9.901, 6.554], [0.728, 6.603, 3.858], [8.974, 8.224, 0.604]], "Si": [[8.664, 5.686, 9.035], [2.024, 1.453, 1.435], [8.034, 9.375, 1.251], [2.632, 8.836, 6.803], [6.697, 1.675, 6.93], [10.1, 4.505, 6.648], [4.865, 0.135, 5.199], [0.79, 5.933, 10.211], [5.354, 8.883, 2.491], [6.446, 6.455, 6.823], [3.292, 3.745, 2.941], [0.789, 8.071, 4.62], [6.704, 9.122, 5.284], [10.385, 5.908, 2.595], [5.098, 8.902, 7.584], [1.889, 9.85, 0.221], [0.104, 0.008, 2.84], [3.411, 7.575, 9.547], [10.26, 3.552, 0.938], [2.301, 4.81, 5.39], [0.446, 1.59, 6.736], [9.777, 8.325, 9.658], [7.687, 4.332, 5.279], [4.756, 2.62, 9.006], [7.594, 10.283, 8.949]]}}, "structure_relaxed_by_dft": {"cubic_cell_side_angstrom": 10.487, "positions_angstrom": {"Al": [[3.697, 7.643, 4.179], [4.536, 6.134, 1.47], [8.006, 1.475, 1.17], [3.553, 2.181, 6.401], [4.814, 4.912, 5.556], [4.958, 1.647, 1.431], [7.168, 3.8, 0.265], [8.845, 6.929, 4.755], [6.276, 3.921, 2.884], [9.086, 2.536, 8.777], [5.704, 5.513, 8.998], [0.286, 3.094, 3.91], [4.917, 10.084, 10.237], [7.617, 6.587, 1.554], [1.563, 2.712, 9.328], [10.061, 9.331, 7.02]], "N": [[4.182, 7.621, 2.446], [6.524, 2.549, 1.663], [8.024, 5.442, 0.146], [6.079, 8.08, 6.464], [10.07, 6.691, 9.194], [0.264, 1.954, 8.342], [6.842, 8.332, 1.919], [10.17, 4.229, 2.508], [3.674, 7.978, 7.885], [7.51, 0.03, 0.163], [5.197, 9.244, 4.199], [3.341, 9.061, 10.328], [7.744, 1.32, 8.197], [1.512, 10.34, 1.864], [5.936, 9.589, 8.802], [5.757, 3.825, 9.598], [2.345, 8.417, 5.16], [7.261, 6.287, 8.24], [9.247, 4.301, 8.111], [9.089, 5.271, 5.516], [5.091, 1.996, 7.422], [8.833, 2.779, 0.192], [3.344, 2.24, 2.078], [0.798, 4.219, 10.25], [1.976, 3.865, 4.034], [8.896, 9.2, 8.476], [6.48, 0.28, 5.772], [6.517, 5.593, 5.314]], "O": [[6.161, 5.491, 1.989], [4.701, 6.61, 10.132], [7.933, 8.413, 4.621], [3.457, 3.93, 6.186], [8.992, 0.036, 2.14], [8.87, 6.566, 2.923], [2.175, 0.996, 10.304], [10.009, 0.358, 6.195], [0.542, 6.48, 1.232], [2.194, 6.547, 9.696], [10.359, 2.996, 5.806], [7.271, 3.049, 6.198], [4.752, 3.929, 3.831], [4.809, 1.378, 10.144], [0.066, 9.089, 3.628], [0.613, 9.094, 10.099], [1.131, 5.156, 6.463], [3.45, 6.011, 4.974], [7.7, 3.713, 3.787], [1.279, 9.229, 7.503], [5.027, 5.654, 7.308], [0.616, 2.204, 1.314], [10.135, 7.901, 5.803], [4.095, 1.466, 4.823], [5.044, 10.299, 1.616], [1.998, 1.463, 6.382], [3.179, 3.037, 8.821], [3.396, 4.902, 1.833], [0.169, 1.37, 3.672], [4.046, 9.896, 6.541], [0.73, 6.589, 3.854], [8.942, 8.191, 0.603]], "Si": [[8.648, 5.671, 9.019], [2.011, 1.447, 1.452], [8.015, 9.351, 1.257], [2.63, 8.837, 6.791], [6.7, 1.672, 6.908], [10.081, 4.501, 6.641], [4.857, 0.156, 5.179], [0.796, 5.906, 10.181], [5.324, 8.863, 2.476], [6.433, 6.447, 6.805], [3.288, 3.734, 2.942], [0.796, 8.056, 4.623], [6.687, 9.111, 5.26], [10.375, 5.894, 2.584], [5.095, 8.885, 7.566], [1.881, 9.825, 0.231], [0.099, 0.004, 2.853], [3.405, 7.56, 9.522], [10.239, 3.54, 0.935], [2.297, 4.808, 5.387], [0.439, 1.576, 6.726], [9.755, 8.302, 9.641], [7.682, 4.33, 5.26], [4.749, 2.62, 8.978], [7.58, 10.265, 8.938]]}}, "run_times": ["melt and quench on the learned potential PET-MAD-S 1.6 (with VASP's single points, to correct its pressure), 6 runs (96 to 104 atoms): 3,154 to 9,317 s each on 4 vCPUs (AMD EPYC, Intel Xeon).", "r²SCAN+rVV10 relaxation in VASP, 6 runs (96 to 104 atoms): 161 to 376 s each on 16 vCPUs (AMD EPYC, Intel Xeon).", "r²SCAN response to a field in VASP, 4 runs (96 to 104 atoms): 766 to 972 s each on 16 vCPUs (AMD EPYC).", "r²SCAN+rVV10 force constants in VASP, 4 runs (96 to 104 atoms): 290 to 667 s each on 16 vCPUs (AMD EPYC).", "r²SCAN+rVV10 elastic constants in VASP, 6 runs (96 to 104 atoms): 404 to 1,845 s each on 16 vCPUs (AMD EPYC).", "HSE06 levels in VASP, 4 runs (96 to 104 atoms): 107 to 151 s each on 16 vCPUs (AMD EPYC, Intel Xeon).", "r²SCAN optical spectrum in VASP, 4 runs (96 to 104 atoms): 411 to 618 s each on 16 vCPUs (AMD EPYC, Intel Xeon)."]}